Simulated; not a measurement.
{"formula": "NaSc(BH4)4", "space_group": "Cmcm", "property": "Raman spectrum", "method": {"name": "harmonic modes at Γ, from force constants, Born charges and Raman tensors by perturbation theory in r²SCAN, with Placzek's formula for a powder's areas at 532 nm and 300 K, off resonance", "program": "The DFT code, with our own scripts for the modes, their symmetries and their areas", "known_error": "In our tests on 40 insulators, half of 110 measured Raman lines were met within 1.4%, and nine in ten within 7%; none of those crystals had an imaginary mode at Γ."}, "notes": ["Strongest means of largest area. Widths aren't calculated, and a narrow line may stand taller.", "A mode whose frequency is imaginary or zero has no Raman strength.", "Only a few kinds of bond are examined in naming a mode's motion, so it may also stretch others.", "A negative frequency is an imaginary one.", "The remaining notes are on the crystal's structure and ground state.", "The gap in r²SCAN is typically 20 to 30% too narrow, by our tests."], "caution": "Some of these results are doubtful; see the notes after them.", "values": {"lines_allowed_by_symmetry": 63, "strongest_line_cm-1": null, "strongest_line_percent_of_area": null, "strongest_line_efficiency_1e-9_per_cm_per_sr": null, "total_efficiency_1e-9_per_cm_per_sr": null, "lines": [{"frequency_cm-1": -155, "symmetry": "B2g", "area_percent_of_strongest": null, "kinetic_energy_and_motion": "H 96%; turns BH₄ groups"}, {"frequency_cm-1": 53, "symmetry": "B1g", "area_percent_of_strongest": null, "kinetic_energy_and_motion": "B 63%, H 30%; shifts BH₄ groups"}, {"frequency_cm-1": 75, "symmetry": "B1g", "area_percent_of_strongest": null, "kinetic_energy_and_motion": "B 44%, Sc 40%, H 16%; shifts BH₄ groups"}, {"frequency_cm-1": 75, "symmetry": "Ag", "area_percent_of_strongest": null, "kinetic_energy_and_motion": "Sc 47%, B 38%"}, {"frequency_cm-1": 76, "symmetry": "B2g", "area_percent_of_strongest": null, "kinetic_energy_and_motion": "B 67%, H 33%; shifts BH₄ groups"}, {"frequency_cm-1": 90, "symmetry": "B3g", "area_percent_of_strongest": null, "kinetic_energy_and_motion": "Sc 51%, B 36%"}, {"frequency_cm-1": 176, "symmetry": "B3g", "area_percent_of_strongest": null, "kinetic_energy_and_motion": "B 71%, H 27%; shifts BH₄ groups"}, {"frequency_cm-1": 203, "symmetry": "B2g", "area_percent_of_strongest": null, "kinetic_energy_and_motion": "B 55%, H 45%; shifts BH₄ groups"}, {"frequency_cm-1": 211, "symmetry": "B1g", "area_percent_of_strongest": null, "kinetic_energy_and_motion": "B 47%, H 43%; shifts BH₄ groups"}, {"frequency_cm-1": 219, "symmetry": "B3g", "area_percent_of_strongest": null, "kinetic_energy_and_motion": "H 93%; turns BH₄ groups"}, {"frequency_cm-1": 234, "symmetry": "Ag", "area_percent_of_strongest": null, "kinetic_energy_and_motion": "B 67%, H 24%; shifts BH₄ groups"}, {"frequency_cm-1": 243, "symmetry": "B3g", "area_percent_of_strongest": null, "kinetic_energy_and_motion": "B 59%, H 27%; shifts BH₄ groups"}, {"frequency_cm-1": 244, "symmetry": "B2g", "area_percent_of_strongest": null, "kinetic_energy_and_motion": "H 81%, B 19%; turns BH₄ groups"}, {"frequency_cm-1": 246, "symmetry": "B1g", "area_percent_of_strongest": null, "kinetic_energy_and_motion": "H 84%; turns BH₄ groups"}, {"frequency_cm-1": 248, "symmetry": "Ag", "area_percent_of_strongest": null, "kinetic_energy_and_motion": "B 68%, H 20%; shifts BH₄ groups"}, {"frequency_cm-1": 394, "symmetry": "B1g", "area_percent_of_strongest": null, "kinetic_energy_and_motion": "H 54%, B 28%, Sc 17%"}, {"frequency_cm-1": 408, "symmetry": "B2g", "area_percent_of_strongest": null, "kinetic_energy_and_motion": "H 96%; turns BH₄ groups"}, {"frequency_cm-1": 431, "symmetry": "Ag", "area_percent_of_strongest": null, "kinetic_energy_and_motion": "B 42%, Sc 29%, H 29%; shifts BH₄ groups"}, {"frequency_cm-1": 439, "symmetry": "B3g", "area_percent_of_strongest": null, "kinetic_energy_and_motion": "H 82%; turns BH₄ groups"}, {"frequency_cm-1": 449, "symmetry": "B1g", "area_percent_of_strongest": null, "kinetic_energy_and_motion": "H 81%; turns BH₄ groups"}, {"frequency_cm-1": 461, "symmetry": "B2g", "area_percent_of_strongest": null, "kinetic_energy_and_motion": "H 94%; turns BH₄ groups"}, {"frequency_cm-1": 461, "symmetry": "B1g", "area_percent_of_strongest": null, "kinetic_energy_and_motion": "H 66%, B 25%; turns BH₄ groups"}, {"frequency_cm-1": 476, "symmetry": "Ag", "area_percent_of_strongest": null, "kinetic_energy_and_motion": "B 49%, H 48%; shifts BH₄ groups"}, {"frequency_cm-1": 484, "symmetry": "B3g", "area_percent_of_strongest": null, "kinetic_energy_and_motion": "B 43%, H 36%, Sc 21%; shifts BH₄ groups"}, {"frequency_cm-1": 498, "symmetry": "Ag", "area_percent_of_strongest": null, "kinetic_energy_and_motion": "H 64%, B 36%"}, {"frequency_cm-1": 533, "symmetry": "B3g", "area_percent_of_strongest": null, "kinetic_energy_and_motion": "H 95%; turns BH₄ groups"}, {"frequency_cm-1": 566, "symmetry": "Ag", "area_percent_of_strongest": null, "kinetic_energy_and_motion": "H 95%; turns BH₄ groups"}, {"frequency_cm-1": 1080, "symmetry": "B1g", "area_percent_of_strongest": null, "kinetic_energy_and_motion": "H 86%; bends BH₄ groups"}, {"frequency_cm-1": 1081, "symmetry": "B2g", "area_percent_of_strongest": null, "kinetic_energy_and_motion": "H 86%; bends BH₄ groups"}, {"frequency_cm-1": 1089, "symmetry": "Ag", "area_percent_of_strongest": null, "kinetic_energy_and_motion": "H 86%; bends BH₄ groups"}, {"frequency_cm-1": 1102, "symmetry": "B3g", "area_percent_of_strongest": null, "kinetic_energy_and_motion": "H 86%; bends BH₄ groups"}, {"frequency_cm-1": 1102, "symmetry": "B2g", "area_percent_of_strongest": null, "kinetic_energy_and_motion": "H 85%; bends BH₄ groups"}, {"frequency_cm-1": 1103, "symmetry": "B1g", "area_percent_of_strongest": null, "kinetic_energy_and_motion": "H 86%; bends BH₄ groups"}, {"frequency_cm-1": 1119, "symmetry": "Ag", "area_percent_of_strongest": null, "kinetic_energy_and_motion": "H 87%; bends BH₄ groups"}, {"frequency_cm-1": 1124, "symmetry": "B3g", "area_percent_of_strongest": null, "kinetic_energy_and_motion": "H 86%; bends BH₄ groups"}, {"frequency_cm-1": 1178, "symmetry": "B1g", "area_percent_of_strongest": null, "kinetic_energy_and_motion": "H 83%, B 17%; bends BH₄ groups"}, {"frequency_cm-1": 1184, "symmetry": "Ag", "area_percent_of_strongest": null, "kinetic_energy_and_motion": "H 83%, B 17%; bends BH₄ groups"}, {"frequency_cm-1": 1184, "symmetry": "B3g", "area_percent_of_strongest": null, "kinetic_energy_and_motion": "H 83%, B 17%; bends BH₄ groups"}, {"frequency_cm-1": 1226, "symmetry": "Ag", "area_percent_of_strongest": null, "kinetic_energy_and_motion": "H 88%; bends BH₄ groups"}, {"frequency_cm-1": 1249, "symmetry": "B1g", "area_percent_of_strongest": null, "kinetic_energy_and_motion": "H 99%; bends BH₄ groups"}, {"frequency_cm-1": 1250, "symmetry": "B2g", "area_percent_of_strongest": null, "kinetic_energy_and_motion": "H 100%; bends BH₄ groups"}, {"frequency_cm-1": 1253, "symmetry": "B3g", "area_percent_of_strongest": null, "kinetic_energy_and_motion": "H 100%; bends BH₄ groups"}, {"frequency_cm-1": 1275, "symmetry": "B2g", "area_percent_of_strongest": null, "kinetic_energy_and_motion": "H 100%; bends BH₄ groups"}, {"frequency_cm-1": 1279, "symmetry": "B1g", "area_percent_of_strongest": null, "kinetic_energy_and_motion": "H 100%; bends BH₄ groups"}, {"frequency_cm-1": 1283, "symmetry": "Ag", "area_percent_of_strongest": null, "kinetic_energy_and_motion": "H 100%; bends BH₄ groups"}, {"frequency_cm-1": 1284, "symmetry": "B3g", "area_percent_of_strongest": null, "kinetic_energy_and_motion": "H 100%; bends BH₄ groups"}, {"frequency_cm-1": 1289, "symmetry": "Ag", "area_percent_of_strongest": null, "kinetic_energy_and_motion": "H 99%; bends BH₄ groups"}, {"frequency_cm-1": 2320, "symmetry": "B3g", "area_percent_of_strongest": null, "kinetic_energy_and_motion": "H 98%; stretches B–H"}, {"frequency_cm-1": 2326, "symmetry": "Ag", "area_percent_of_strongest": null, "kinetic_energy_and_motion": "H 98%; stretches B–H"}, {"frequency_cm-1": 2339, "symmetry": "B2g", "area_percent_of_strongest": null, "kinetic_energy_and_motion": "H 91%; stretches B–H antisymmetrically"}, {"frequency_cm-1": 2340, "symmetry": "B1g", "area_percent_of_strongest": null, "kinetic_energy_and_motion": "H 99%; stretches B–H"}, {"frequency_cm-1": 2349, "symmetry": "B1g", "area_percent_of_strongest": null, "kinetic_energy_and_motion": "H 91%; stretches B–H antisymmetrically"}, {"frequency_cm-1": 2353, "symmetry": "Ag", "area_percent_of_strongest": null, "kinetic_energy_and_motion": "H 99%; stretches B–H"}, {"frequency_cm-1": 2362, "symmetry": "B3g", "area_percent_of_strongest": null, "kinetic_energy_and_motion": "H 92%; stretches B–H antisymmetrically"}, {"frequency_cm-1": 2370, "symmetry": "B2g", "area_percent_of_strongest": null, "kinetic_energy_and_motion": "H 91%; stretches B–H antisymmetrically"}, {"frequency_cm-1": 2374, "symmetry": "Ag", "area_percent_of_strongest": null, "kinetic_energy_and_motion": "H 92%; stretches B–H antisymmetrically"}, {"frequency_cm-1": 2379, "symmetry": "B1g", "area_percent_of_strongest": null, "kinetic_energy_and_motion": "H 91%; stretches B–H antisymmetrically"}, {"frequency_cm-1": 2394, "symmetry": "Ag", "area_percent_of_strongest": null, "kinetic_energy_and_motion": "H 91%; stretches B–H antisymmetrically"}, {"frequency_cm-1": 2400, "symmetry": "B3g", "area_percent_of_strongest": null, "kinetic_energy_and_motion": "H 91%; stretches B–H antisymmetrically"}, {"frequency_cm-1": 2542, "symmetry": "B1g", "area_percent_of_strongest": null, "kinetic_energy_and_motion": "H 90%; stretches B–H antisymmetrically"}, {"frequency_cm-1": 2569, "symmetry": "Ag", "area_percent_of_strongest": null, "kinetic_energy_and_motion": "H 91%; stretches B–H antisymmetrically"}, {"frequency_cm-1": 2591, "symmetry": "B3g", "area_percent_of_strongest": null, "kinetic_energy_and_motion": "H 91%; stretches B–H antisymmetrically"}, {"frequency_cm-1": 2591, "symmetry": "Ag", "area_percent_of_strongest": null, "kinetic_energy_and_motion": "H 91%; stretches B–H antisymmetrically"}], "optical_modes_by_where_symmetry_allows_them": {"Raman": "19Ag + 16B1g + 12B2g + 16B3g", "infrared": "17B1u + 20B2u + 16B3u", "neither Raman nor infrared": "13Au"}, "mean_electronic_permittivity": 2.5}, "structure": {"cell": {"a": 8.065, "b": 11.863, "c": 8.91}, "sites": [["Na", "4a", 0, 0, 0], ["Sc", "4c", 0, 0.35, 0.25], ["B", "8f", 0, 0.2386, 0.0387], ["B", "8g", 0.2347, 0.4632, 0.25], ["H", "8f", 0, 0.1835, 0.5737], ["H", "8f", 0, 0.3395, 0.0078], ["H", "8g", 0.1411, 0.019, 0.25], ["H", "8g", 0.2345, 0.8618, 0.25], ["H", "16h", 0.1226, 0.2217, 0.1182], ["H", "16h", 0.1486, 0.4826, 0.1394]], "relaxed_in": "r²SCAN", "starting_structure": "a calculated one from the Materials Project"}, "ground_state": {"method": "r²SCAN", "program": "dft", "energy_above_hull_meV_per_atom": 0, "magnetic_order": "none"}, "notes_on_the_results": {"notes": ["By the unsettled areas, the line of largest area above 50 cm⁻¹, at 2353 cm⁻¹ and of symmetry Ag, has an efficiency of 188 × 10⁻⁹ per cm and steradian, and 22% of the area of all the lines above 50 cm⁻¹. Together, they have 858 × 10⁻⁹ per cm and steradian.", "No strongest line or area counts as a value, since the structure is unstable as calculated.", "In the vibration at 2353 cm⁻¹, with the largest move of an atom taken as 0.1 Å, the first-order changes of length include −0.01 to +0.10 Å for B–H (1.20 to 1.23 Å long, and changing most at 1.23) and 0.00 to +0.02 Å for Sc–H (2.15 to 2.21 Å long, and changing most at 2.21).", "For the three strongest lines by the unsettled areas, the sites with at least 15% of the kinetic energy are: H6 (57%) and H4 (30%) in the Ag line at 2353 cm⁻¹; B1 (39%) and H3 (16%) in the Ag line at 476 cm⁻¹; H3 (87%) in the Ag line at 2569 cm⁻¹. An element's sites are numbered in the structure's order.", "An imaginary frequency means that in r²SCAN the crystal would distort along that vibration. Moving the atoms along the vibration at 155i cm⁻¹ would lower the space group to C2/c.", "The polar mode at 42 cm⁻¹ is so soft that a small error in the forces would move it far.", "An imaginary mode, Au at 114i cm⁻¹, isn't Raman-active, and so isn't among the lines.", "Its harmonic spectrum, by frozen waves, has a mode of 154i cm⁻¹ at Γ, so the crystal may distort at 0 K, and all of this is for the undistorted structure."]}, "run_times": {"this_property": ["r²SCAN DFPT Γ-point phonons, permittivity and Born charges with their ground state (44 atoms, 36 k-points, further k-points of its own for the field's response): 46 s on 16 vCPUs (AMD EPYC).", "r²SCAN DFPT Raman tensors and χ⁽²⁾ with their ground state (44 atoms, 18 k-points, further k-points of its own for the field's response): 85 s on 16 vCPUs (Intel Xeon).", "Together these used 35 vCPU-minutes."]}}